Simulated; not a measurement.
{"formula": "Ti5Pt6Al", "space_group": "Cmmm", "property": "plasma frequency and Fermi velocity", "method": {"name": "r²SCAN", "program": "The DFT code and BoltzTraP2 26.3.1", "known_error": "In our tests on 28 metals, its plasma frequencies missed the measured ones by 13% in the median and were mostly too high, most of all in the magnets Fe and FeSn, at 1.7 and 2.6 times the measured."}, "notes": ["BoltzTraP2 interpolated the bands from 1326 irreducible k-points. The sums over the Fermi surface are at 300 K, without spin–orbit coupling. The plasma frequency is Drude's, unscreened. All electrons are taken to have one mean free path λ, which isn't calculated. Correlations that make electrons heavier are left out.", "These are the figures of the magnetic order that is given, and can change much with that order.", "The remaining notes are on the crystal's structure and ground state.", "r²SCAN can give a metal moments that are too large, or that the real one lacks, and can choose the wrong order."], "structure": {"cell": {"a": 3.98, "b": 11.97, "c": 7.674}, "sites": [["Ti", "2a", 0, 0, 0], ["Ti", "4i", 0, 0.3319, 0], ["Ti", "4j", 0, 0.3318, 0.5], ["Pt", "4l", 0, 0.5, 0.2561], ["Pt", "8n", 0, 0.1667, 0.2502], ["Al", "2d", 0, 0, 0.5]], "relaxed_in": "r²SCAN", "starting_structure": "a calculated one from the Alexandria database"}, "values": {"plasma_frequency_eV": 3.68, "rms_fermi_velocity_1e5_m_per_s": 3.75, "resistivity_times_mean_free_path_1e-16_ohm_m2": 14.9, "lowest_plasma_frequency_eV": 3.65, "highest_plasma_frequency_eV": 3.74, "resistivity_times_mean_free_path_along_best_axis_1e-16_ohm_m2": 13.8, "resistivity_times_mean_free_path_along_worst_axis_1e-16_ohm_m2": 16.6, "spin_polarisation_of_current_percent": 2}, "ground_state": {"method": "r²SCAN", "program": "dft", "energy_above_hull_meV_per_atom": 28, "magnetic_order": "ferrimagnetic"}, "notes_on_the_results": {"notes": ["The plasma frequency is 3.74 eV along c, 3.66 along a and 3.65 along b, with a root mean square of 3.68.", "The resistivity times λ is 13.8 × 10⁻¹⁶ Ω m² along a, 14.7 along b and 16.6 along c, with a harmonic mean of 14.9.", "The mean plasma frequency is 2.63 eV for the majority spin and 2.58 eV for the minority spin, which add in squares. In these sums the two spins have 0.28 and 0.28 states per eV and atom, with root-mean-square velocities of 3.78 and 3.73 × 10⁵ m/s. With one relaxation time, the current's spin polarisation is 2%, in favour of the majority spin."]}, "run_times": {"this_property": ["r²SCAN single point with band energies, 9 runs (12 atoms, 600 k-points, spin-polarised): from 27 s (bands at 81 k-points) to 54 s (bands at 509 k-points) on 16 vCPUs (AMD EPYC), summing to 6.9 min.", "BoltzTraP2, band interpolation and Boltzmann transport, 4 runs (12 atoms): from 5 s (15 bands, 81 irreducible k-points) to 15 s (16 bands, 1,326 irreducible k-points) on 4 vCPUs (AMD EPYC), summing to 36 s.", "Together these used 1.9 vCPU-hours."]}}